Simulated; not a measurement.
{"formula": "La2Co2Sn", "space_group": "Cmmm", "property": "magnetic ground state among collinear orders", "method": {"name": "r²SCAN", "program": "dft", "known_error": "On metals of V to Ni other than oxides and halides in our tests, it told rightly whether a magnet has a net moment or is an antiferromagnet in 82 of 96, made strong magnets' net moments 14% too large on average, and gave moments to 13 of 22 that have no magnetic order. Its competing phases and elements may have used any of our builds. Put on one zero, their energies agreed within 0.13 meV per atom in nine of ten, but about one magnetic run in fifty ended in another state."}, "notes": ["The moments are spins alone, and a site's is that within a sphere whose radius is about 0.4 of its atom's shortest bond.", "The values with spin–orbit coupling rest on a further run, with no atom moved and the spins started along c. All the others leave it out.", "r²SCAN puts the magnetic metals Cr, Fe and Co too low in energy beside many of their compounds, so one that has been made can seem unstable, most of all where that element is among its competing phases.", "Plain r²SCAN's moments in the antiferromagnetic metals that we tested were about right where the measured ones are large, but 1 to 2 μB too high where those are about 2 μB or less. Plain r²SCAN also gives moments, small or large, to many metals that have no magnetic order."], "caution": "Some of these results are doubtful; see the notes after them.", "structure": {"cell": {"a": 3.92, "b": 14.19, "c": 4.271}, "sites": [["La", "4i", 0, 0.1313, 0], ["Co", "4j", 0, 0.2897, 0.5], ["Sn", "2c", 0.5, 0, 0.5]], "relaxed_in": "r²SCAN", "starting_structure": "a calculated one from the Alexandria database"}, "values": {"magnetic_order": "antiferromagnetic", "kind_of_order_is_decided_in_this_method": true, "net_moment_μB_per_formula_unit": 0.0, "site_moments_μB": {"Co": [1.64, -1.64]}, "with_spin_orbit": {"sizes_of_spin_moments_μB": {"Co": 1.64}}, "without_it_on_the_same_k_points": {"sizes_of_spin_moments_μB": {"Co": 1.64}}, "list_of_orders": [{"order": "spins opposed in none of the Co–Co pairs at 2.25 Å, all at 4.34 Å and none at 5.87 Å", "energy_meV_per_magnetic_atom": -11.2}, {"order": "spins opposed in none of the Co–Co pairs at 2.25 Å, half at 4.34 Å and none at 5.87 Å", "energy_meV_per_magnetic_atom": -10.6}, {"order": "the ground state's order (spins opposed in none of the Co–Co pairs at 2.25 Å, all at 4.34 Å and all at 5.87 Å)", "energy_meV_per_magnetic_atom": -9.4}, {"order": "spins opposed in none of the Co–Co pairs at 2.25 Å, half at 4.34 Å and all at 5.87 Å", "energy_meV_per_magnetic_atom": -6.5}, {"order": "parallel spins", "energy_meV_per_magnetic_atom": 0}, {"order": "spins opposed in all of the Co–Co pairs at 2.25 Å, none at 4.34 Å and none at 5.87 Å (0.9 μB on Co)", "energy_meV_per_magnetic_atom": 255}]}, "ground_state": {"method": "r²SCAN", "program": "dft", "energy_above_hull_meV_per_atom": 135}, "notes_on_the_results": {"notes": ["By their coarse meshes of k-points, the list's energies can be several meV off.", "Spins are parallel out to 3.92 Å, and opposed in all of the Co–Co pairs at 4.27 Å and in all at 4.83 Å.", "This is the lowest state found from 15 collinear starts. The list's distances and energies, per Co, are from rougher runs with fewer k-points, on the structure relaxed from parallel spins. With the two compared states relaxed and with the full k-points, this state lies 12.1 meV per Co below parallel spins. The order that is lowest in the list ends 0.1 meV per Co above this one. The list leaves out further states, from +3.3 up."]}}